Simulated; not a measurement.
{"formula": "Na2SrP4O12", "space_group": "P4/nbm", "property": "band gap", "method": {"name": "HSE06, without phonons or spin–orbit coupling, but for the values that name the coupling", "program": "dft"}, "structure": {"origin_choice": 2, "cell": {"a": 9.846, "c": 4.996}, "sites": [["Na", "4e", 0, 0, 0], ["Sr", "2a", 0.25, 0.25, 0], ["P", "8l", 0.5374, 0.25, 0.5], ["O", "8m", 0.1402, 0.8598, 0.3686], ["O", "16n", 0.0368, 0.1879, 0.272]], "relaxed_in": "r²SCAN", "starting_structure": "a measured one from the Crystallography Open Database"}, "values": {"band_gap_eV": 7.45, "gap_type": "direct", "valence_top_at": "Γ", "conduction_bottom_at": "Γ", "least_direct_gap_eV": 7.45, "band_gap_with_spin_orbit_eV": 7.45}, "ground_state": {"method": "r²SCAN", "program": "dft", "energy_above_hull_meV_per_atom": 0, "band_gap_eV": 6.3, "magnetic_order": "none"}, "notes_on_the_results": {"notes": ["Spin–orbit coupling doesn't change the gap in r²SCAN on this structure, and so is taken not to change HSE06's."], "on_the_method": {"known_error": "In our tests on 19 crystals other than halides to which it gave over 6 eV, HSE06 missed the measured gap, mostly an edge of absorption, by 0.65 eV on average, and was usually too narrow."}}, "run_times": {"this_property": ["HSE06 single point with band energies (38 atoms, 12 k-points, bands at 3 k-points): 33 s on 16 vCPUs (AMD EPYC).", "r²SCAN+SOC single point with band energies (38 atoms, 24 k-points, with a search for the band edges over many further k-points): 31 s on 16 vCPUs (AMD EPYC).", "Together these used 17 vCPU-minutes.", "Of these, the runs added for a study of the band edges with spin–orbit coupling (methods run: r²SCAN+SOC) used 8.3 vCPU-minutes.", "A calculation may also rest on runs that weren't added for it."]}}